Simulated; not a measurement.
{"formula": "NaCuHfSe3", "space_group": "Pnma", "property": "effective masses", "method": {"name": "r²SCAN without spin–orbit coupling or phonons, as the bare bands' conductivity masses, averaged over each edge's carriers at 300 K", "program": "The DFT code and BoltzTraP2 26.3.1"}, "notes": ["A carrier's mass is the harmonic mean over directions.", "The distance to the next band is the least at one k-point, among the states within 0.1 eV of the edge.", "Values are capped at 50 mₑ. A heavier mass is only rough, and the interpolation's noise can make it far too light.", "The remaining notes are on the crystal's structure and ground state.", "r²SCAN puts Cu's and Ag's filled d levels too high, so such a compound's gap is typically 0.6 to 1.1 eV too narrow, and can close."], "caution": "Some of these results are doubtful; see the notes after them.", "values": {"electron_mass_mₑ": 0.76, "electron_masses_by_direction_mₑ": {"along b": 0.3, "along a": 2.3, "along c": 6.7}, "electron_density_of_states_mass_mₑ": 1.5, "effective_density_of_conduction_states_at_300_K_per_cm3": 4.6e+19, "conduction_bottom_at": "Γ", "distance_to_the_next_conduction_band_eV": 0.0, "hole_mass_mₑ": 0.86, "hole_masses_by_direction_mₑ": {"along b": 0.34, "along c": 1.9, "along a": "over 50"}, "hole_density_of_states_mass_mₑ": 2.1, "effective_density_of_valence_states_at_300_K_per_cm3": 7.9e+19, "valence_top_at": "Γ", "distance_to_the_next_valence_band_eV": 0.0}, "structure": {"cell": {"a": 13.584, "b": 3.828, "c": 10.272}, "sites": [["Na", "4c", 0.2273, 0.25, 0.0441], ["Cu", "4c", 0.4928, 0.25, 0.5897], ["Hf", "4c", 0.0097, 0.25, 0.3222], ["Se", "4c", 0.1025, 0.25, 0.5636], ["Se", "4c", 0.3641, 0.25, 0.7529], ["Se", "4c", 0.3951, 0.25, 0.3803]], "relaxed_in": "r²SCAN", "starting_structure": "a measured one from the Crystallography Open Database"}, "ground_state": {"method": "r²SCAN", "program": "dft", "energy_above_hull_meV_per_atom": 0, "magnetic_order": "none"}, "notes_on_the_results": {"notes": ["Holes, whose edge lies at Γ: 0.34 mₑ along b, 1.92 along c and 76 along a, with a harmonic mean of 0.86. Their density-of-states mass, with all bands and valleys, is 2.15 mₑ. At the edge's own wavevector, the next band lies 0.02 eV lower. Among the states within 0.1 eV of the edge, that vertical distance falls to zero.", "The gap of these bands, 0.59 eV, is well under HSE06's with spin–orbit coupling, 1.11, so a light band's mass is probably too light."], "on_the_method": {"known_error": "These bands' gap is far from HSE06's, which our tests don't cover, and a light band's mass can then be off by a factor of two or more."}}, "run_times": {"this_property": ["r²SCAN single point with band energies, 6 runs (24 atoms, 48 k-points): from 19 s (bands at 28 k-points) to 2.2 min (bands at 320 k-points) on 16 vCPUs (AMD EPYC), summing to 7.5 min.", "BoltzTraP2, band interpolation and Boltzmann transport (24 atoms, 8 bands, 468 irreducible k-points): 9 s on 4 vCPUs (Intel Xeon).", "Together these used 2.0 vCPU-hours."]}}